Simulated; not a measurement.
{"formula": "KNdP4O12", "space_group": "P2_1", "property": "orbital make-up of the electronic states", "method": {"name": "r²SCAN, with Löwdin's projections of the states", "program": "our DFT code", "known_error": "In our tests on 61 crystals, our DFT code and VASP agreed within 0.05 eV on a centre and 1 point on a share nine times in ten, but another choice of orbitals often changes a share by 10 to 60% of itself, and typically moves a centre by 0.1 eV, or by 0.3 for an early metal's d and 0.7 for a metal's p."}, "notes": ["Our DFT code projects the states on free atoms' orbitals, made orthogonal by Löwdin's method, and our own script averages over energy, so counts and shares are approximate.", "A shell's centre is the mean energy of the middle 80% of its filled states, over all its element's atoms, and its marks are the means around their 10% and 90% points. Its count includes its share of the bonds, so a formally empty shell has one too.", "Energies are from the valence-band top, and states are counted down to −12 eV, or −17 for K 3p. A shell may have gaps between its marks, so its centre is a mean and needn't be a level. Weight in a distant band can pull a mark far out, and the centre too.", "The shares of the highest filled and the lowest empty state are means over any states that are degenerate with them. Those within 0.3 eV can differ, since a flatter band nearby can outweigh that state.", "The d shell of Nd is wide enough to take in part of the neighbours' states, so its weight in the filled states can be too high.", "The remaining notes are on the crystal's structure and ground state.", "Nd is calculated as trivalent, with its 4f electrons held in the core, so their moment and levels are left out. Its PAW file is pslibrary's, regenerated with an added f projector that was set by agreement with VASP.", "The gap in r²SCAN is usually too narrow, but the 4f levels that are left out, above all Pr's and Tb's, can really lie inside a wide gap, and make the real one narrower still."], "caution": "Some of these results are doubtful; see the notes after them.", "values": {"filled_shells": {"K 3p": {"electrons_per_atom": 6.0, "centre_eV": -10.75, "lower_mark_eV": -10.8, "upper_mark_eV": -10.6}, "Nd 5d": {"electrons_per_atom": 1.1, "centre_eV": -3.57, "lower_mark_eV": -5.8, "upper_mark_eV": -1.0}, "P 3p": {"electrons_per_atom": 1.1, "centre_eV": -5.62, "lower_mark_eV": -10.2, "upper_mark_eV": -1.9}, "O 2p": {"electrons_per_atom": 5.0, "centre_eV": -2.78, "lower_mark_eV": -7.0, "upper_mark_eV": -0.6}}, "shares_within_0.3_eV_of_the_valence_band_top_percent": {"O 2p": 97, "P 3p": 1, "the rest": 2}, "shares_within_0.3_eV_of_the_conduction_band_bottom_percent": {"Nd 5d": 20, "O 2p": 4, "P 3p": 1, "the rest": 75}, "shares_of_the_highest_filled_state_percent": {"O 2p": 98, "P 3p": 1, "the rest": 1}, "shares_of_the_lowest_empty_state_percent": {"Nd 5d": 7, "O 2p": 2, "the rest": 90}}, "structure": {"cell": {"a": 7.301, "b": 8.473, "c": 8.022, "beta": 91.95}, "sites": [["K", "2a", 0.2305, 0.0117, 0.2798], ["Nd", "2a", 0.2649, 0.6967, 0.7572], ["P", "2a", 0.0659, 0.0732, 0.901], ["P", "2a", 0.121, 0.4435, 0.3973], ["P", "2a", 0.3979, 0.2755, 0.8963], ["P", "2a", 0.501, 0.5486, 0.3803], ["O", "2a", 0.0365, 0.2896, 0.3501], ["O", "2a", 0.0424, 0.5793, 0.2753], ["O", "2a", 0.0648, 0.604, 0.9641], ["O", "2a", 0.1099, 0.501, 0.5716], ["O", "2a", 0.1841, 0.9316, 0.9258], ["O", "2a", 0.1871, 0.228, 0.874], ["O", "2a", 0.331, 0.9488, 0.6127], ["O", "2a", 0.3298, 0.4353, 0.3448], ["O", "2a", 0.4162, 0.4356, 0.823], ["O", "2a", 0.4622, 0.2458, 0.0718], ["O", "2a", 0.4696, 0.6499, 0.5285], ["O", "2a", 0.4914, 0.652, 0.2144]], "relaxed_in": "r²SCAN", "starting_structure": "a measured one from the Crystallography Open Database"}, "ground_state": {"method": "r²SCAN", "program": "our DFT code", "energy_above_hull_meV_per_atom": 0, "magnetic_order_without_4f_moments": "none"}, "notes_on_the_results": {"notes": ["What a shell has below the lowest energy that is counted, as in the 2s bands of N, O and F, is left out, so its count can be short. That limit may run through a band here, so the marks and centres of P 3p may depend on it.", "The highest energy at which K 3p holds most of the states is −10.61 eV, with no empty range between that and the next filled states.", "The rest of the states lies in shells that aren't named, such as most elements' outer s, or in no orbital, as between the atoms. At the conduction-band bottom it is so large that the named shells are a poor description. Most metals' empty p shells aren't projected on, so their neighbours' counts and shares take in part of that weight."]}, "run_times": {"this_property": ["Our DFT code, r²SCAN single point with density of states (36 atoms, 36 k-points, 392-point k-mesh for the density of states): 2.3 min on 16 vCPUs (AMD EPYC)."]}}